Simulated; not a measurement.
{"formula": "NaEuIrH6", "space_group": "F-43m", "property": "Mössbauer parameters", "of": {"nucleus": "193Ir"}, "method": {"name": "r²SCAN", "program": "dft", "known_error": "In our tests its isomer shifts missed 7 measured ones by 0.12 mm/s on average, of a range of 2.5, but none was in an alloy."}, "notes": ["The parameters are for atoms at rest. They are calculated with harder PAW data than usual. Velocities are for the γ ray of 73 keV.", "The hyperfine field rests on the calculated magnetic order, leaves out its orbital and dipolar parts, which can be as large, and isn't given as a value. It has hardly been tested at this nucleus, and may be several times off.", "The isomer shift is against Ir metal, from the density at the nucleus by a straight line that is fitted to the measured shifts of 7 sites. So few sites make the known error itself unsure, and five of them are complex ions, which we calculated in salts of our own choice.", "The values leave out spin–orbit coupling.", "The remaining notes are on the crystal's structure and ground state.", "r²SCAN can make the volume of a compound of divalent Eu 5% too small.", "r²SCAN puts europium's filled 4f states too high, so the real gap may be much wider than r²SCAN's.", "With spin–orbit coupling a gap in r²SCAN is usually too narrow, so it needn't be nearer the real one than the gap without.", "r²SCAN can choose the wrong magnetic order, or give one to a crystal that really has none."], "values": {"sites": {"Ir": {"isomer_shift_mm_per_s": 0.47, "quadrupole_splitting_mm_per_s": 0, "contact_hyperfine_field_T": null}}}, "structure": {"cell": {"a": 7.366}, "sites": [["Na", "4a", 0, 0, 0], ["Eu", "4b", 0.5, 0.5, 0.5], ["Ir", "4c", 0.25, 0.25, 0.25], ["H", "24g", 0.0227, 0.25, 0.25]], "relaxed_in": "r²SCAN", "starting_structure": "a calculated one, made by putting other elements into a structure from the Materials Project or the Crystallography Open Database and relaxing it with the learned potential PET-OMat"}, "ground_state": {"method": "r²SCAN", "program": "dft", "energy_above_hull_meV_per_atom": 0, "magnetic_order": "ferromagnetic"}, "notes_on_the_results": {"notes": ["At Ir the calculation gives a contact hyperfine field of −11.8 T, counted as positive along the crystal's net spin moment.", "By Löwdin's projections, Ir's d orbitals hold 8.03 electrons. These counts move charge from anions to cations, so they compare only between sites with like neighbours, and to about 0.03 electron."]}, "run_times": {"this_property": ["r²SCAN single point with electric field gradients (9 atoms, 8×8×8 k-mesh, spin-polarised, 800 eV cutoff): 59 s on 4 vCPUs (Intel Xeon).", "r²SCAN single point (9 atoms, 8×8×8 k-mesh, spin-polarised): 16 s on 4 vCPUs (Intel Xeon).", "Together these used 5.0 vCPU-minutes."]}}